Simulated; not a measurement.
{"formula": "C4H10Bi", "space_group": "P2_1/c", "property": "spin–orbit splittings at the band edges", "method": {"name": "r²SCAN with spin–orbit coupling", "program": "dft", "known_error": "In our tests on 11 semiconductors with no atom heavier than tellurium, r²SCAN's split-off energies were typically 5% under the measured ones (in Carrier and Wei, arXiv:cond-mat/0403409), while its gaps are usually too narrow, and its spin splittings have had only one test against measurement (Sakano et al., arXiv:1205.3005)."}, "notes": ["The bands, and so the gap, were made self-consistent with spin–orbit coupling, with no atom moved.", "The crystal has an inversion, which with time reversal keeps every level twofold, so no band's spins are split.", "Coordinates of k are in the reciprocal axes of the conventional cell.", "The remaining notes are on the crystal's structure and ground state.", "Without spin–orbit coupling, the gap in r²SCAN+rVV10 of a compound of Pb, Bi or Po can be far wider than the real one, as it is in PbTe and Bi₂Te₃.", "With spin–orbit coupling a gap in r²SCAN+rVV10 is usually too narrow, so it needn't be nearer the real one than the gap without."], "values": {"r²SCAN_gap_without_the_coupling_eV": 2.77, "r²SCAN_gap_with_the_coupling_eV": 2.49, "valence_top_at": "zone-boundary point k = (0.5, 0, 0)", "conduction_bottom_at": "zone-boundary point k = (0.5, 0, 0)", "valence_spin_splitting_meV": 0, "valence_spin_splitting_coefficient_α_eV_Å": 0, "conduction_spin_splitting_meV": 0, "conduction_spin_splitting_coefficient_α_eV_Å": 0}, "structure": {"cell": {"a": 9.316, "b": 7.007, "c": 9.564, "beta": 113.25}, "sites": [["C", "4e", 0.1294, 0.1148, 0.3689], ["C", "4e", 0.1646, 0.6192, 0.4985], ["C", "4e", 0.223, 0.1039, 0.5392], ["C", "4e", 0.3022, 0.672, 0.4592], ["Bi", "4e", 0.4423, 0.5838, 0.1135], ["H", "4e", 0.0193, 0.1924, 0.3415], ["H", "4e", 0.0811, 0.7365, 0.476], ["H", "4e", 0.0984, 0.5265, 0.8175], ["H", "4e", 0.1003, 0.4972, 0.4318], ["H", "4e", 0.1549, 0.0428, 0.5988], ["H", "4e", 0.1938, 0.1881, 0.3109], ["H", "4e", 0.2023, 0.5802, 0.6185], ["H", "4e", 0.264, 0.2439, 0.5886], ["H", "4e", 0.2654, 0.7175, 0.3409], ["H", "4e", 0.3834, 0.5529, 0.4781]], "relaxed_in": "r²SCAN+rVV10", "starting_structure": "a measured one from the Crystallography Open Database"}, "ground_state": {"method": "r²SCAN+rVV10", "program": "dft", "energy_above_hull_meV_per_atom": 133, "magnetic_order": "none"}, "notes_on_the_results": {"notes": ["Without the coupling, the conduction edge at the zone-boundary point k = (0.5, 0, 0) has three levels within 684 meV. With it, the second pair of levels there lies 683 meV higher than the first, and the third 850 meV higher. The closest fit to one threefold level has a split-off energy of 394 meV. That doesn't count as a value, since levels so far apart may be unrelated, and fit by chance.", "Without the coupling, the valence edge isn't a threefold level that lies clear of the other bands, so it gets no split-off energy.", "The remaining notes are on the crystal's structure and ground state.", "Its volume ends 8% smaller than in the measured structure from which it began. The calculation leaves out thermal and zero-point expansion."]}, "run_times": {"this_property": ["r²SCAN single point, 2 runs (60 atoms): 12 s (24 k-points) and 31 s (72 k-points) on 16 vCPUs (Intel Xeon).", "r²SCAN single point with band energies, 2 runs (60 atoms, 24 k-points): 23 s (bands at 30 k-points) and 45 s (bands at 69 k-points) on 16 vCPUs (Intel Xeon).", "r²SCAN+SOC single point with band energies (60 atoms, 24 k-points, with a search for the band edges over many further k-points): 40 s on 16 vCPUs (Intel Xeon).", "Together these used 40 vCPU-minutes."]}}